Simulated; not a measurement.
{"formula": "C4H20MnN4O18V6", "space_group": "P-1", "property": "electric field gradients and quadrupole couplings", "method": {"name": "r²SCAN+U+rVV10 (U = 1.7 eV on Mn and 1 eV on V)", "program": "dft", "known_error": "In our tests on 74 crystals, none a known magnet or with a U, 83 quadrupole couplings lay typically 10% from the measured ones, but small ones can be far off, and in four salts with nearly degenerate d orbitals Fe's Mössbauer splittings were mostly 1.6 to 3 times too large."}, "notes": ["The gradients are for atoms at rest. Vzz is the tensor's principal value of largest size. A coupling is the size of eQVzz/h, for the isotope's tabulated quadrupole moment Q (Stone, IAEA, INDC(NDS)-0833, 2021). A site's number counts its element's sites in the structure's order.", "The gradients are those of the magnetic state, whose order, uneven filling of the orbitals or slight distortion can give a site a gradient or an asymmetry that the structure's symmetry forbids. Where it makes a site's atoms differ, the largest is given. An NQR line leaves out the hyperfine field of that order, which would split it.", "Our tests had no ²H, and no ¹⁴N in a molecule. Where water or a CH₃, NH₃ or NH₄ group turns, a measured coupling is an average, and can be far smaller.", "The remaining notes are on the crystal's structure and ground state.", "In our tests on oxides, the gap in r²SCAN with a U missed measured ones by 0.5 eV on average, and was about as often too wide as too narrow.", "r²SCAN+U+rVV10 can choose the wrong magnetic order, or give one to a crystal that really has none."], "caution": "Some of these results are doubtful; see the notes after them.", "values": {"sites": {"N1": {"Vzz_1e21_V_per_m2": 2.45, "asymmetry": 0.29, "isotope": "14N", "quadrupole_coupling_size_MHz": 1.21, "highest_NQR_line_MHz": 0.995}, "N2": {"Vzz_1e21_V_per_m2": 2.31, "asymmetry": 0.72, "isotope": "14N", "quadrupole_coupling_size_MHz": 1.14, "highest_NQR_line_MHz": 1.06}, "H1": {"Vzz_1e21_V_per_m2": 2.84, "asymmetry": 0.01, "isotope": "2H", "quadrupole_coupling_size_MHz": 0.196, "highest_NQR_line_MHz": 0.148}, "H2": {"Vzz_1e21_V_per_m2": 2.22, "asymmetry": 0.03, "isotope": "2H", "quadrupole_coupling_size_MHz": 0.154, "highest_NQR_line_MHz": 0.116}, "H3": {"Vzz_1e21_V_per_m2": 2.61, "asymmetry": 0.05, "isotope": "2H", "quadrupole_coupling_size_MHz": 0.18, "highest_NQR_line_MHz": 0.137}, "H4": {"Vzz_1e21_V_per_m2": 3.04, "asymmetry": 0.03, "isotope": "2H", "quadrupole_coupling_size_MHz": 0.21, "highest_NQR_line_MHz": 0.159}, "H5": {"Vzz_1e21_V_per_m2": 2.66, "asymmetry": 0.07, "isotope": "2H", "quadrupole_coupling_size_MHz": 0.184, "highest_NQR_line_MHz": 0.141}, "H6": {"Vzz_1e21_V_per_m2": 2.61, "asymmetry": 0.06, "isotope": "2H", "quadrupole_coupling_size_MHz": 0.18, "highest_NQR_line_MHz": 0.138}, "H7": {"Vzz_1e21_V_per_m2": 2.75, "asymmetry": 0.05, "isotope": "2H", "quadrupole_coupling_size_MHz": 0.19, "highest_NQR_line_MHz": 0.144}, "H8": {"Vzz_1e21_V_per_m2": 2.7, "asymmetry": 0.07, "isotope": "2H", "quadrupole_coupling_size_MHz": 0.186, "highest_NQR_line_MHz": 0.143}, "H9": {"Vzz_1e21_V_per_m2": 2.65, "asymmetry": 0.07, "isotope": "2H", "quadrupole_coupling_size_MHz": 0.183, "highest_NQR_line_MHz": 0.141}, "H10": {"Vzz_1e21_V_per_m2": 2.71, "asymmetry": 0.06, "isotope": "2H", "quadrupole_coupling_size_MHz": 0.188, "highest_NQR_line_MHz": 0.143}, "Mn": {"Vzz_1e21_V_per_m2": 1.8, "asymmetry": 0.78, "isotope": "55Mn", "quadrupole_coupling_size_MHz": 14.4, "highest_NQR_line_MHz": 3.94}, "V1": {"Vzz_1e21_V_per_m2": 2.97, "asymmetry": 0.93, "Vzz_axis": "at 84° to its shortest bond (to O)", "isotope": "51V", "quadrupole_coupling_size_MHz": 3.73, "highest_NQR_line_MHz": 0.726}, "V2": {"Vzz_1e21_V_per_m2": 2.81, "asymmetry": 0.68, "Vzz_axis": "at 84° to its shortest bond (to O)", "isotope": "51V", "quadrupole_coupling_size_MHz": 3.53, "highest_NQR_line_MHz": 0.719}, "V3": {"Vzz_1e21_V_per_m2": 2.76, "asymmetry": 0.98, "isotope": "51V", "quadrupole_coupling_size_MHz": 3.47, "highest_NQR_line_MHz": 0.666}, "C1": {"Vzz_1e21_V_per_m2": 3.63, "asymmetry": 0.34}, "C2": {"Vzz_1e21_V_per_m2": 3.72, "asymmetry": 0.36}, "O1": {"Vzz_1e21_V_per_m2": 3.64, "asymmetry": 0.74, "isotope": "17O", "quadrupole_coupling_size_MHz": 2.25, "highest_NQR_line_MHz": 0.621}, "O2": {"Vzz_1e21_V_per_m2": -2.01, "asymmetry": 0.75, "isotope": "17O", "quadrupole_coupling_size_MHz": 1.24, "highest_NQR_line_MHz": 0.343}, "O3": {"Vzz_1e21_V_per_m2": -3.85, "asymmetry": 0.45, "isotope": "17O", "quadrupole_coupling_size_MHz": 2.38, "highest_NQR_line_MHz": 0.689}, "O4": {"Vzz_1e21_V_per_m2": -3.47, "asymmetry": 0.74, "isotope": "17O", "quadrupole_coupling_size_MHz": 2.15, "highest_NQR_line_MHz": 0.592}, "O5": {"Vzz_1e21_V_per_m2": -2.73, "asymmetry": 0.46, "isotope": "17O", "quadrupole_coupling_size_MHz": 1.69, "highest_NQR_line_MHz": 0.488}, "O6": {"Vzz_1e21_V_per_m2": -3.6, "asymmetry": 0.97, "isotope": "17O", "quadrupole_coupling_size_MHz": 2.23, "highest_NQR_line_MHz": 0.593}, "O7": {"Vzz_1e21_V_per_m2": -3.28, "asymmetry": 0.74, "isotope": "17O", "quadrupole_coupling_size_MHz": 2.03, "highest_NQR_line_MHz": 0.56}, "O8": {"Vzz_1e21_V_per_m2": 3.24, "asymmetry": 0.14, "isotope": "17O", "quadrupole_coupling_size_MHz": 2.01, "highest_NQR_line_MHz": 0.6}, "O9": {"Vzz_1e21_V_per_m2": -2.73, "asymmetry": 0.41, "isotope": "17O", "quadrupole_coupling_size_MHz": 1.69, "highest_NQR_line_MHz": 0.491}}}, "structure": {"cell": {"a": 8.007, "b": 8.363, "c": 8.714, "alpha": 77.78, "beta": 63.49, "gamma": 83.6}, "sites": [["N", "2i", 0.28, 0.6671, 0.2088], ["N", "2i", 0.3181, 0.3639, 0.8226], ["H", "2i", 0.1595, 0.7164, 0.2015], ["H", "2i", 0.2346, 0.2843, 0.9362], ["H", "2i", 0.245, 0.5737, 0.3166], ["H", "2i", 0.234, 0.4128, 0.7629], ["H", "2i", 0.2878, 0.8765, 0.3016], ["H", "2i", 0.3558, 0.6175, 0.0972], ["H", "2i", 0.3598, 0.4588, 0.8557], ["H", "2i", 0.4261, 0.1758, 0.6787], ["H", "2i", 0.4492, 0.6393, 0.4174], ["H", "2i", 0.4596, 0.8664, 0.0875], ["Mn", "1a", 0, 0, 0], ["V", "2i", 0.0241, 0.7133, 0.7443], ["V", "2i", 0.1737, 0.2285, 0.5345], ["V", "2i", 0.4151, 0.7915, 0.7554], ["C", "2i", 0.3872, 0.7958, 0.2185], ["C", "2i", 0.4799, 0.276, 0.7042], ["O", "2i", 0.014, 0.2164, 0.4469], ["O", "2i", 0.0544, 0.4686, 0.1608], ["O", "2i", 0.0719, 0.1603, 0.7496], ["O", "2i", 0.0828, 0.1641, 0.1078], ["O", "2i", 0.2308, 0.4187, 0.5027], ["O", "2i", 0.2695, 0.7149, 0.683], ["O", "2i", 0.2856, 0.9163, 0.8908], ["O", "2i", 0.381, 0.1121, 0.4242], ["O", "2i", 0.4798, 0.6331, 0.8668]], "relaxed_in": "r²SCAN+U+rVV10 (U = 1.7 eV on Mn and 1 eV on V)", "starting_structure": "a measured one from the Crystallography Open Database"}, "ground_state": {"method": "r²SCAN+U+rVV10", "program": "dft", "energy_above_hull_meV_per_atom": 110, "magnetic_order": "ferromagnetic", "kind_of_order_is_decided_in_this_method": false}, "notes_on_the_results": {"notes": ["By Löwdin's projections, V1's d orbitals hold 3.25 electrons, and dxy + dx²−y² − (dxz + dyz)/2 − dz² is +0.16, with z along the axis of Vzz; V2's d orbitals hold 3.26 electrons, and dxy + dx²−y² − (dxz + dyz)/2 − dz² is +0.16, with z along the axis of Vzz; V3's d orbitals hold 3.26 electrons, and dxy + dx²−y² − (dxz + dyz)/2 − dz² is +0.12, with z along the axis of Vzz. These counts move charge from anions to cations, so they compare only between sites with like neighbours, and to about 0.03 electron. A positive imbalance makes Vzz more positive, but uneven p orbitals, which aren't counted, often outweigh it.", "Where the asymmetry is near 1, Vzz's sign and axis say little.", "The remaining notes are on the crystal's structure and ground state.", "The magnetic order is undecided, since the lowest states are too close to rank with confidence. The spins lie 8.0 Å or more apart and hardly couple, so they would be paramagnetic at all but the lowest temperatures."]}, "run_times": {"this_property": ["r²SCAN+U+rVV10 single point with electric field gradients (53 atoms, 100 k-points, spin-polarised): 2.0 min on 16 vCPUs (AMD EPYC).", "r²SCAN+U+rVV10 single point (53 atoms, 100 k-points, spin-polarised): 2.1 min on 16 vCPUs (AMD EPYC).", "Together these used 66 vCPU-minutes."]}}